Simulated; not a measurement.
{"formula": "Ca2VH6", "space_group": "Fm-3m", "property": "magnetic ordering temperature, exchange couplings and magnons", "method": {"name": "r²SCAN fit to collinear orders' energies, with a classical Monte Carlo", "program": "The DFT code and UppASD 6.0.2", "known_error": "On insulators in our tests, it came within a quarter of the measured ordering temperature for 8 of 17, and was mostly too high."}, "notes": ["These values belong to the calculated collinear order, which may well not be the real one, and another order would have others.", "The couplings are from the energies of collinear orders, with the relaxed crystal held. 12 runs were made, in cells of up to 36 atoms. The k-meshes have 25 to 64 points.", "The Curie–Weiss temperature is much rougher than an ordering temperature, and can have the wrong sign where couplings compete.", "A coupling's neighbours are the number of such pairs that an atom of its first site has, on average.", "With the same couplings, quantum spins S would have mean-field and Curie–Weiss temperatures (S + 1)/S times as large as these classical ones.", "The remaining notes are on the crystal's structure and ground state.", "r²SCAN can choose the wrong magnetic order, or give one to a crystal that really has none."], "caution": "Some of these results are doubtful; see the notes after them.", "values": {"neel_temperature_K": null, "mean_field_temperature_K": null, "curie_weiss_temperature_K": -128, "model_keeps_the_order": null, "magnon_bandwidth_meV": null, "mean_spins_with_what_they_induce_μB": {"V": 3.0}, "chief_couplings": [{"pair": "V–V", "distance_Å": 5.16, "neighbours": 12, "spins": "67% opposed", "J_meV": -2.63}, {"pair": "V–V", "distance_Å": 7.29, "neighbours": 6, "spins": "33% opposed", "J_meV": -0.1}, {"pair": "V–V", "distance_Å": 8.93, "neighbours": 24, "spins": "33% opposed", "J_meV": -0.04}]}, "structure": {"cell": {"a": 7.294}, "sites": [["Ca", "8c", 0.25, 0.25, 0.25], ["V", "4a", 0, 0, 0], ["H", "24e", 0.2455, 0, 0]], "relaxed_in": "r²SCAN", "starting_structure": "a calculated one from the Alexandria database"}, "ground_state": {"method": "r²SCAN", "program": "dft", "energy_above_hull_meV_per_atom": 4, "magnetic_order": "antiferromagnetic"}, "notes_on_the_results": {"notes": ["They are fitted to E = −Σ J e·e over pairs of unit vectors, so a positive J favours parallel spins. There are 3 couplings, out to 8.9 Å, which take in those of longer bonds. The fit misses the energies by 0.09 meV per spin, where those energies span 22 meV per spin.", "All of one atom's couplings add up to: V +10.0 meV. In such a sum each counts as positive where it favours this order. In the model, parallel spins lie 22 meV per spin above this order, with the structure held.", "Cooled in UppASD, the model ends in another collinear order, 0.08 meV per spin below this order. That gain is 1.5% of the cooled state's energy. In that state the V–V pairs at 5.16 Å that are opposed in this order have a mean cosine of 0.00, and the V–V pairs at 5.16 Å that are parallel in this order have a mean cosine of −1.00. The gain is under twice what the fit misses its own energies by, so it doesn't show which state is really lower.", "In a classical Monte Carlo (UppASD) the cooled state orders at 14 K, against 39 K in mean field. Since that state isn't the collinear order that was calculated, neither of its temperatures is given as a value.", "The remaining notes are on the crystal's structure and ground state.", "Without a U, the gap in r²SCAN of a compound with moments on an open d shell can be several times too narrow."]}, "run_times": {"this_property": ["r²SCAN single point, 10 runs (spin-polarised): from 5 s (18 atoms, 49 k-points) to 13 s (36 atoms, 32 k-points) on 4 vCPUs (AMD EPYC), summing to 84 s.", "r²SCAN single point, 2 runs (36 atoms, 36 k-points, spin-polarised): 6 to 10 s each on 16 vCPUs.", "UppASD, classical Heisenberg Monte Carlo temperature scan with the model's ground state (4 spins and 84 couplings per cell, supercells of some thousands of spins): 26 s on 16 vCPUs (AMD EPYC).", "Together these used 17 vCPU-minutes."]}}